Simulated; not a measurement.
{"material": "amorphous In₃₉Zn₃₂Sn₂₉ oxide", "nominal_atomic_percent": {"In": 15.69, "O": 59.76, "Sn": 11.67, "Zn": 12.88}, "how_its_cells_were_made": "The learned potential PET-MAD-S 1.6 cooled 6 melts of about 102 atoms (starting temperature 3100 to 4000 K) at 69 to 230 K/ps, with its pressure corrected to DFT's, to 45% of their starting temperature, and then to 300 K in a few ps. VASP, in r²SCAN+rVV10 without spin, then relaxed each glass's atoms and volume at 0 K. Springs kept the hot anions from pairing. So fast a quench leaves more disorder than a real glass has, and the composition may really crystallise or unmix.", "cell": "Number 4 of 6. One cell's values scatter about the glass's.", "atoms_in_the_cell": {"In": 16, "O": 59, "Sn": 11, "Zn": 13}, "structure": {"method": "A learned potential's quench, last relaxed in r²SCAN+rVV10 by our DFT code.", "cubic_cell_side_angstrom": 10.785, "positions_angstrom": {"In": [[9.96, 2.15, 4.91], [5.02, 8.95, 0.48], [5.67, 0.91, 1.72], [6.48, 9.37, 8.53], [1.76, 3.92, 4.05], [8.42, 0.37, 10.59], [8.53, 7.39, 6.91], [10.36, 8.45, 9.87], [6.17, 0.82, 5.23], [0.39, 9.48, 6.85], [6.71, 3.4, 10.67], [7.45, 3.79, 7.21], [5.17, 5.95, 9.09], [2.68, 8.31, 9.05], [5.66, 3.86, 3.91], [3.36, 3.78, 0.88]], "O": [[9.35, 9.5, 0.6], [4.1, 7.33, 4.68], [9.58, 6.81, 0.32], [4.78, 4.76, 2.23], [10.57, 3.11, 2.91], [6.86, 10.07, 3.59], [1.06, 10.52, 1.17], [5.27, 1.81, 3.54], [2.17, 2.04, 0.74], [0.83, 1.82, 9.01], [0.95, 9.8, 9.08], [6.94, 8.14, 0.33], [4.88, 8.05, 9.24], [4.4, 10.38, 5.05], [5.93, 2.85, 5.98], [8.76, 4.03, 10.73], [0.73, 3.28, 5.73], [9.17, 9.24, 5.99], [7.86, 5.7, 8.1], [6.07, 10.68, 10.36], [2.66, 9.2, 7.11], [0.82, 4.39, 10.7], [8.44, 10.17, 8.74], [1.31, 5.87, 5.0], [10.29, 7.79, 7.93], [6.66, 5.43, 4.99], [2.53, 6.66, 7.78], [0.02, 0.74, 6.52], [5.94, 3.14, 8.71], [3.07, 9.49, 10.72], [3.22, 1.77, 6.26], [3.49, 5.23, 10.15], [3.72, 4.21, 4.83], [4.19, 10.27, 2.27], [10.04, 1.73, 0.43], [1.99, 1.81, 3.52], [6.58, 8.07, 6.89], [1.36, 7.57, 2.33], [9.51, 8.54, 3.22], [4.58, 7.61, 2.03], [1.16, 8.62, 5.1], [7.48, 6.68, 2.71], [8.74, 2.41, 8.4], [2.15, 4.99, 2.23], [3.43, 0.67, 8.87], [8.89, 3.9, 5.56], [5.71, 0.21, 7.4], [10.15, 5.82, 2.81], [9.48, 6.47, 5.29], [1.3, 7.02, 10.25], [9.98, 0.61, 3.43], [2.62, 3.71, 7.95], [7.61, 3.81, 2.93], [7.48, 1.72, 1.08], [6.45, 5.47, 10.63], [4.91, 2.41, 0.4], [5.08, 5.32, 7.18], [8.21, 0.95, 5.52], [10.75, 4.68, 8.25]], "Sn": [[8.39, 5.31, 3.98], [0.62, 1.45, 2.07], [1.78, 5.25, 8.98], [3.76, 0.01, 6.96], [4.14, 3.6, 6.7], [1.89, 0.51, 10.18], [8.75, 10.08, 4.28], [10.24, 3.14, 9.62], [0.19, 7.29, 4.03], [8.45, 7.99, 1.59], [0.64, 5.98, 1.18]], "Zn": [[2.54, 7.31, 5.9], [10.62, 4.94, 6.3], [5.54, 6.73, 5.87], [8.94, 3.03, 1.76], [3.5, 0.82, 3.8], [5.95, 6.22, 1.6], [8.35, 5.8, 9.94], [5.15, 1.43, 9.32], [1.41, 2.16, 7.18], [4.89, 8.9, 3.68], [3.58, 6.23, 3.08], [2.29, 9.13, 1.71], [9.02, 0.71, 7.4]]}}, "density": {"method": "The volume that VASP's r²SCAN+rVV10 gave after the learned potential's quench.", "known_error": "It was 4% from the measured density (root mean square) in 45 oxide glasses and dense films.", "g_per_cm3": 6.53}, "thermal_conductivity": {"method": "Calculated by the harmonic theory of Allen and Feldman, in r²SCAN+rVV10 without spin, by our plane-wave PAW DFT code. That relaxed the cell's atoms again at its volume, to 0.003 eV/Å, and found its force constants by perturbation theory, at 500 eV and Γ. They were interpolated to 4×4×4 wavevectors, with the long-ranged forces of the Born charges. A mode's diffusivity sums its couplings to the others by the heat flux, and we gave that sum's delta function a Gaussian's standard deviation of 0.99 meV, which is four spacings of the lower half of the modes. The modes have Bose–Einstein statistics, and the structure is frozen at every temperature. Anharmonicity, the long free paths of sound waves, any electrons' heat and a film's interfaces are left out.", "known_error": "It usually reads low, and it failed its check on films. For about 55 bulk oxide glasses at room temperature, it gave a median 0.8 of the measured value, and 0.65 to 1.1 for eight in ten. About a quarter of those were measured as diffusivities, which we multiplied by our own heat capacities. For 19 oxide and nitride films the median was 0.8 too, but that range was 0.5 to 1.6, and it predicted the changes between one laboratory's films no better than assuming none. In–Zn and In–Ga–Zn oxides read 0.45 to 0.75, and no oxide of Hf or Zr could be checked. Other temperatures are nearly unchecked, and the cold values can be much lower still, as Si₃N₄'s was at 100 K.", "cautions": ["Some of these results are doubtful; see the notes after them."], "at_300_k_w_per_m_k": 0.838, "along_x_y_and_z_at_300_k_w_per_m_k": [0.845, 0.848, 0.82], "by_temperature_w_per_m_k": {"100 K": 0.481, "150 K": 0.627, "200 K": 0.725, "250 K": 0.792, "300 K": 0.838, "400 K": 0.893, "500 K": 0.923, "600 K": 0.94}, "notes_on_the_results": {"cautions": ["In this cell, some interpolated modes away from Γ are imaginary, and are left out."]}}, "dielectric_response": {"method": "Perturbation theory in r²SCAN+rVV10 by our DFT code, on a shifted 2×2×2 mesh, with the ions' part from the harmonic modes at Γ. One soft mode can dominate that part in a cell.", "known_error": "These weren't themselves checked against measurements. In 356 oxide cells both constants were a median 2% above those of a method in VASP, whose static constant erred by about 25% against measured oxides. That one was 1.6 to 1.8 times too high for five of nine films with much La or Zr, and only 0.4 to 0.6 of the four highest measured constants, those of Nb₂O₅, SrTa₂O₆, LaLuO₃ and a bismuth borate.", "electronic_dielectric_constant": 4.42, "static_dielectric_constant": 20.1, "mean_born_charges_e": {"In": 3.26, "O": -2.11, "Sn": 3.99, "Zn": 2.21}}, "notes_on_the_results": {"remarks": ["1 of the 6 melts showed Bragg peaks at first, and ended amorphous only when cooled again, faster."]}, "run_times": ["r²SCAN+rVV10 relaxation, perturbation theory with a field and Allen–Feldman sums in our DFT code (99 atoms): 597 s on 16 vCPUs (AMD EPYC)."]}